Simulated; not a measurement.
{"formula": "Sr3Cu2Zn9", "space_group": "Immm", "property": "optical response and colour of a metal", "method": {"name": "r²SCAN", "program": "dft", "known_error": "In our tests on 21 metals, its reflectance near 633 nm missed the measured one by 4 percentage points in the median, but by 19 to 28 in copper, TiN and AuAl₂, and in an earlier test by 38 in VN."}, "notes": ["The spectrum is that of independent particles, without local fields or spin–orbit coupling. The free electrons' damping isn't calculated, but taken as 0.1 eV. The transitions between bands are smeared by 0.1 eV, and their lifetimes, which would smooth peaks and dips, are left out.", "A reflectance is a flat surface's at normal incidence, and the colour is that of its mirror reflection in daylight. They and ε are means over polarisations. The film is free-standing and has that mean ε, and the sunlight is AM1.5G. The sphere is far smaller than the wavelength, and a value for a range is a mean over photon energy.", "The lowest plasmon is taken as the first energy at which ε₁ rises through zero with an ε₂ under 2, or under 5 if that zero is sharp. The strongest peak of energy loss can lie far higher. Over 8 eV ε₁ often grazes zero, so the plasmon can be many eV wide, and another zero could have counted. Its energy hasn't been tested against measurement."], "caution": "The crystal's structure or ground state is in some doubt; see the notes after the results.", "structure": {"cell": {"a": 4.32, "b": 10.467, "c": 12.48}, "sites": [["Sr", "2a", 0, 0, 0], ["Sr", "4i", 0, 0, 0.3077], ["Cu", "4h", 0, 0.2378, 0.5], ["Zn", "2d", 0.5, 0, 0.5], ["Zn", "8l", 0, 0.2863, 0.1049], ["Zn", "8l", 0, 0.3116, 0.3123]], "relaxed_in": "r²SCAN", "starting_structure": "a calculated one from the Alexandria database"}, "values": {"unscreened_plasma_energy_of_free_electrons_eV": 4.88, "least_unscreened_plasma_energy_over_polarisations_eV": 3.99, "polarisation_of_plasmon_and_onset": "along c", "lowest_plasmon_eV": 10.74, "interband_onset_eV": null, "reflectance_percent": {"450 nm": 57, "550 nm": 64, "633 nm": 66, "650 nm": 65}, "permittivity_at_633_nm": {"ε1": -9.9, "ε2": 17}, "interband_ε2": {"0.5 eV": 75, "0.75 eV": 34, "1 eV": 26, "1.25 eV": 20, "1.5 eV": 18, "2 eV": 16, "3 eV": 7.8, "5 eV": 4.2}, "plasmonic_quality_−ε1/ε2_at_633_nm": 0.58, "colour_CIELAB": {"L*": 84, "a*": -1, "b*": 6, "C*": 6}, "sunlight_absorbed_by_an_opaque_piece_percent": 31, "daylight_through_a_10_nm_film_percent": 30, "width_of_hyperbolic_range_eV": 0.0, "absorption_of_a_small_sphere_in_water_um2_per_um3": {"400 to 700 nm": 24, "700 to 1350 nm": 4.9}, "mean_interband_ε2_from_800_to_2500_nm": 30}, "ground_state": {"method": "r²SCAN", "program": "dft", "energy_above_hull_meV_per_atom": 45, "magnetic_order": "none"}, "notes_on_the_results": {"notes": ["The free electrons' plasma energy is 4.88 eV (4.9 along a, 4.0 along b and 5.6 along c). The plasmon is given for light polarised along c, where the crystal conducts best. With the transitions between bands, the lowest plasmon lies at 10.74 eV, where that polarisation's ε₁ rises through zero and ε₂, with the free electrons' part, is 0.67.", "For light polarised along c, the ε₂ of the transitions between bands is already over 1 at 0.3 eV, the lowest energy that is looked at, so no onset is given. A clear window, in which it stays under 1 just above the plasmon, is looked for only where the plasmon lies under 5 eV.", "At 633 nm, depending on the polarisation, it reflects 64% along a, 63% along b and 70% along c, a contrast of 7 points.", "The absorption of a small sphere of it in water has no strong, clear peak between 0.5 and 5 eV, but rises to 121 μm² per μm³ by 5 eV. The sphere's plasmon needs ε₁ near −3.5 and a small ε₂.", "The remaining notes are on the crystal's structure and ground state.", "The crystal's relaxation moved far from the starting structure."]}, "run_times": {"this_property": ["r²SCAN single point with independent-particle optics (14 atoms, 288 k-points, 144-point k-mesh for the optics, 187 bands, k·p interpolation between the k-points): 63 s on 16 vCPUs (AMD EPYC)."]}}